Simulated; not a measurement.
{"formula": "Tl2InSbBr6", "space_group": "R3", "property": "refractive index and optical absorption", "method": {"name": "r²SCAN with spin–orbit coupling, by independent particles, with the shift that would give HSE06's gap without the coupling, and without excitons, local fields or phonons", "program": "dft", "known_error": "In our tests it missed 15 measured gaps of compounds of Tl, Pb or Bi by 0.4 eV on average, mostly too low, and eight refractive indices were 4% too high."}, "notes": ["Each transition is smeared by 0.1 eV, which limits how well an onset is placed.", "In our tests on five halides of Tl or Pb, HSE06's gap with the coupling was 0.4 to 1.0 eV narrower than the measured one.", "The remaining notes are on the crystal's structure and ground state.", "Without spin–orbit coupling, the gap in r²SCAN+rVV10 of a halide of Tl or Pb is typically about 10% too narrow.", "With spin–orbit coupling a gap in r²SCAN+rVV10 is usually too narrow, so it needn't be nearer the real one than the gap without."], "caution": "The crystal's structure or ground state is in some doubt; see the notes after the results.", "structure": {"cell": {"a": 8.378, "c": 16.872}, "sites": [["Tl", "3a", 0, 0, 0], ["Tl", "3a", 0, 0, 0.4676], ["In", "3a", 0, 0, 0.2454], ["Sb", "3a", 0, 0, 0.7245], ["Br", "9b", -0.01, 0.3923, 0.4716], ["Br", "9b", 0.0876, 0.685, 0.294]], "relaxed_in": "r²SCAN+rVV10", "starting_structure": "a calculated one from the Alexandria database"}, "values": {"refractive_index_at_long_wavelengths": 2.41, "electronic_permittivity": 5.82, "refractive_index_at_589_nm": 2.82, "refractive_index_at_589_nm_by_polarisation": {"across c": 2.86, "along c": 2.76}, "birefringence_at_long_wavelengths": 0.075, "birefringence_at_589_nm": 0.1, "abbe_number": null, "onset_of_direct_absorption_at_1_per_μm_eV": 2.13, "onset_above_band_gap_eV": 0.03, "onset_of_direct_absorption_at_10_per_μm_eV": 2.56, "direct_absorption_at_589_nm_per_μm": 0, "efficiency_of_an_ideal_solar_cell_0.5_μm_thick_by_direct_absorption_percent": 18.9}, "ground_state": {"method": "r²SCAN+rVV10", "program": "dft", "energy_above_hull_meV_per_atom": 123, "magnetic_order": "none"}, "notes_on_the_results": {"notes": ["Every transition is moved up by 0.34 eV, which without the coupling would make the least direct gap 2.46 eV, as in HSE06. The coupling narrows r²SCAN's least direct gap by 0.33 eV, to 1.80 eV, which the shift makes 2.13 eV. It narrows r²SCAN's band gap by 0.22 eV, and the same change turns the 2.33 eV in HSE06 into 2.11 eV.", "The polarisations' onsets lie close together: their spread, from where one reaches 1 per μm to where all do, is 0.01 eV.", "Up to 9 eV, the mean ε₂, smoothed by 0.1 eV, has peaks of 5.2 at 2.8 eV and 7.0 at 5.1 eV.", "The mean index rises by 0.5466 from 656 to 486 nm, for an Abbe number of 3.3, which doesn't count, since the crystal absorbs at or near those wavelengths.", "Sunlight (AM1.5G) offers 12.4 mA/cm² above the band gap of 2.11 eV, of which a film 500 nm thick on a mirror, with no reflection at its front, absorbs 11.4. With only the radiative loss of a perfect absorber with that gap, a film's efficiency would be 18.9%.", "Without the coupling, by the same functional and shift, absorption would reach 1 per μm at 2.46 eV, which is 0.13 eV above its band gap of 2.33 eV; the index at 589 nm would be 2.69; a film's efficiency would be 12.3%.", "The remaining notes are on the crystal's structure and ground state.", "The crystal's relaxation moved far from the starting structure."]}, "run_times": {"this_property": ["r²SCAN single point, 2 runs (10 atoms): 9 s (3×3×3 k-mesh) and 12 s (5×5×5 k-mesh) on 4 vCPUs (Intel Xeon).", "r²SCAN single point with band energies, 4 runs (10 atoms, 3×3×3 k-mesh): from 23 s (bands at 15 k-points) to 55 s (bands at 47 k-points) on 4 vCPUs (Intel Xeon), summing to 2.4 min.", "HSE06 single point with band energies (10 atoms, 3×3×3 k-mesh, bands at 6 k-points): 32 s on 16 vCPUs (Intel Xeon).", "r²SCAN+SOC single point with band energies (10 atoms, 3×3×3 k-mesh, with a search for the band edges over many further k-points): 17 s on 16 vCPUs (Intel Xeon).", "r²SCAN+SOC single point with independent-particle optics (10 atoms, 4×4×4 k-mesh, 12×12×12 k-mesh for the optics, 214 bands): 10 min on 16 vCPUs (Intel Xeon).", "r²SCAN single point with independent-particle optics (10 atoms, 4×4×4 k-mesh, 12×12×12 k-mesh for the optics, 107 bands): 70 s on 16 vCPUs (Intel Xeon).", "r²SCAN single point with independent-particle optics (10 atoms, 4×4×4 k-mesh, 107 bands, k·p interpolation between the k-points): 95 s on 4 vCPUs (Intel Xeon).", "Together these used 3.5 vCPU-hours."]}}